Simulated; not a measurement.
{"formula": "Na3TbEr2S6", "space_group": "C2/m", "property": "relaxed structure and formation energy", "method": {"name": "r²SCAN", "program": "our DFT code", "known_error": "On compounds of trivalent lanthanides with 4f in the core in our tests, it missed measured volumes by 1.5% and five formation enthalpies by 0.1 eV per atom on average. Its competing phases and elements may have used any of our builds. Put on one zero, their energies agreed within 0.13 meV per atom in nine of ten, but about one magnetic run in fifty ended in another state."}, "notes": ["A learned potential took the relaxation's first steps, and DFT finished it. No distortion of lower symmetry was looked for, except any that an order of spins or orbitals brings, so the crystal may be unstable against one.", "The hull is built from a list of measured and predicted phases of these elements, in the same method. Most of those were relaxed by a learned potential and then loosely by DFT, which in a few left the potential's cell as it was.", "A label such as Na1 counts that element's sites, in the structure's order.", "The formation energy is relative to bcc Na, hcp Tb (taken without spin, though weak 5d moments would lower that metal by about 20 meV per atom in r²SCAN with 4f frozen), hcp Er (taken without spin, though weak 5d moments would lower that metal by about 20 meV per atom in r²SCAN with 4f frozen) and orthorhombic S₈.", "Our list of phases has no other structure of this formula, so none was compared.", "Tb and Er are calculated as trivalent, with their 4f electrons held in the core, so those moments and levels are left out. Their PAW files are pslibrary's, regenerated with an added f projector that was set by agreement with VASP.", "Holding 4f in the core leaves false steps in formation energy from one lanthanide to the next. The energy above the hull mostly cancels these steps. A frozen 4f shell overstates the lanthanides' contraction. In our r²SCAN tests against measured cells, insulators' volumes were typically 2% too large with Pr or Nd and 1 to 2% too small with Dy to Tm, against 0.5% too large with Y, La or Lu.", "The gap in r²SCAN is usually too narrow, but the 4f levels that are left out, above all Pr's and Tb's, can really lie inside a wide gap, and make the real one narrower still."], "structure": {"cell": {"a": 6.843, "b": 11.853, "c": 6.996, "beta": 109.04}, "sites": [["Na", "2a", 0, 0, 0], ["Na", "4g", 0, 0.3335, 0], ["Tb", "2d", 0, 0.5, 0.5], ["Er", "4h", 0, 0.1667, 0.5], ["S", "4i", 0.2389, 0, 0.7274], ["S", "8j", 0.2442, 0.3316, 0.7272]], "relaxed_in": "r²SCAN", "before_relaxation": {"source": "a calculated one from the Alexandria database", "space_group": "C2/m", "cell": {"a": 6.872, "b": 11.903, "c": 7.061, "beta": 108.92}, "sites": [["Na", "2a", 0, 0, 0], ["Na", "4g", 0, 0.3335, 0], ["Tb", "2d", 0, 0.5, 0.5], ["Er", "4h", 0, 0.1667, 0.5], ["S", "4i", 0.2387, 0, 0.726], ["S", "8j", 0.2435, 0.3317, 0.7256]]}}, "values": {"formation_energy_eV_per_atom": -2.149, "energy_above_hull_meV_per_atom": 0, "band_gap_eV": 2.68, "gap_is_direct": false, "least_direct_gap_eV": 3.06, "density_g_per_cm3": 4.67, "volume_Å3_per_atom": 22.35, "magnetic_order_without_4f_moments": "none", "dimensions_of_bonding": 3, "is_polar": false, "nearest_neighbours_Å": {"Er–S": 2.72, "Tb–S": 2.75, "Na–S": 2.89}, "neighbours": {"Na1": "6 S (2 at 2.89 and 4 at 2.92 Å) [NaS₆ octahedron, angles 85 to 95°]", "Na2": "6 S (2 at 2.89 and 4 at 2.92 Å) [NaS₆ octahedron, angles 85 to 95°]", "Tb": "6 S at 2.75 Å [TbS₆ octahedron, angles 87 to 93°]", "Er": "6 S at 2.72 Å [ErS₆ octahedron]", "S1": "2 Er at 2.72 Å, 1 Tb at 2.75 Å and 3 Na (1 at 2.89 and 2 at 2.92 Å)", "S2": "2 Er at 2.72 Å, 1 Tb at 2.75 Å and 3 Na (1 at 2.89 and 2 at 2.92 Å)"}, "shortest_distances_of_other_pairs_Å": {"Na–Na": 3.95, "Er–Er": 3.95, "Tb–Er": 3.95}, "lowest_mixture_of_other_formulas": [{"formula": "NaErS2", "space_group": "R-3m", "share_of_atoms": 0.667, "formation_energy_eV_per_atom": -2.153, "structure_is_from": "the Materials Project"}, {"formula": "NaTbS2", "space_group": "R-3m", "share_of_atoms": 0.333, "formation_energy_eV_per_atom": -2.143, "structure_is_from": "the Materials Project"}], "energy_above_that_mixture_meV_per_atom": 0}, "notes_on_the_results": {"notes": ["Through its 6 S, each Na shares edges with 6 Na, 2 Tb and 4 Er, and corners with 2 Tb and 4 Er. Through its 6 S, Tb shares edges with 6 Na and 6 Er, and corners with 6 Na. Through its 6 S, Er shares edges with 6 Na, 3 Tb and 3 Er, and corners with 6 Na.", "No moments survive from a start with parallel spins.", "The band gap is indirect, from Γ to the zone-boundary point k = (0.5, 0.5, −0.5). The least direct gap lies at a point near k = (0, 0.86, 0.01). Here k is in the reciprocal axes of the conventional cell."]}, "run_times": {"relaxation_and_ground_state": ["The learned potential PET-OMat, first guess at the structure, which DFT may not use (12 atoms): 7 s on 4 vCPUs (Intel Xeon).", "Our DFT code, r²SCAN single point, 2 runs (12 atoms): 13 s (32 k-points, spin-polarised) and 19 s (160 k-points) on 4 vCPUs (Intel Xeon).", "Our DFT code, r²SCAN relaxation (12 atoms, 32 k-points, 5 steps): 15 s on 4 vCPUs (Intel Xeon).", "Our DFT code, r²SCAN single point with band energies (12 atoms, 36 k-points, bands at 92 k-points): 9 s on 16 vCPUs (Intel Xeon).", "Our DFT code, r²SCAN single point with band energies, 2 runs (12 atoms, 36 k-points): 15 s (bands at 47 k-points) and 16 s (bands at 15 k-points) on 4 vCPUs (Intel Xeon).", "Together these used 8.1 vCPU-minutes."]}}